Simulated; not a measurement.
{"formula": "CaCO3·H2O", "space_group": "P3_1", "property": "relaxed structure and formation energy", "method": {"name": "r²SCAN+rVV10", "program": "dft", "known_error": "On molecular and organic crystals with hydrogen in our tests, none with a Hubbard U, it put 14 formation energies 0.1 eV per atom below their measured enthalpies, and made volumes 5% too small, on average. Its competing phases and elements may have used any of our builds. Put on one zero, their energies agreed within 0.13 meV per atom in nine of ten, but about one magnetic run in fifty ended in another state."}, "notes": ["The hull is built from a list of measured and predicted phases of these elements, in the same method. Most of those were relaxed by a learned potential and then loosely by DFT, which in a few left the potential's cell as it was.", "The formation energy leaves out zero-point energy, which matters with so much hydrogen.", "A label such as Ca1 counts that element's sites, in the structure's order.", "The formation energy is relative to fcc Ca, H₂ molecules, graphite and O₂ molecules.", "The gap in r²SCAN+rVV10 is typically 20 to 30% too narrow, by our tests."], "structure": {"cell": {"a": 10.423, "c": 7.481}, "sites": [["Ca", "3a", 0.0906, 0.1838, 0], ["Ca", "3a", 0.1493, 0.573, 0.3459], ["Ca", "3a", 0.4824, 0.2496, 0.3589], ["H", "3a", 0.1248, 0.3394, 0.5941], ["H", "3a", 0.1135, 0.7823, 0.1022], ["H", "3a", 0.3312, 0.1131, 0.9178], ["H", "3a", 0.3307, 0.2112, 0.7607], ["H", "3a", 0.4412, -0.0025, 0.5904], ["H", "3a", 0.464, 0.4568, 0.0993], ["C", "3a", 0.1793, 0.0804, 0.2984], ["C", "3a", 0.2292, 0.7406, 0.7184], ["C", "3a", 0.5684, 0.4136, 0.733], ["O", "3a", 0.0042, 0.0643, 0.5478], ["O", "3a", 0.1183, 0.4188, 0.0838], ["O", "3a", 0.1163, 0.6868, 0.6127], ["O", "3a", 0.1957, 0.7939, 0.1783], ["O", "3a", 0.238, 0.0274, 0.4064], ["O", "3a", 0.2477, 0.2216, 0.268], ["O", "3a", 0.2643, 0.1299, 0.8417], ["O", "3a", 0.2672, 0.6574, 0.7997], ["O", "3a", 0.4457, 0.0868, 0.0962], ["O", "3a", 0.4547, 0.36, 0.627], ["O", "3a", 0.5265, 0.0687, 0.5188], ["O", "3a", 0.6036, 0.3287, 0.815]], "relaxed_in": "r²SCAN+rVV10", "before_relaxation": {"source": "a measured one from the Crystallography Open Database", "space_group": "P3_1", "cell": {"a": 10.555, "c": 7.564}, "sites": [["Ca", "3a", 0.0853, 0.1811, 0], ["Ca", "3a", 0.1494, 0.5743, 0.3402], ["Ca", "3a", 0.4826, 0.2449, 0.3571], ["H", "3a", 0.125, 0.35, 0.5887], ["H", "3a", 0.13, 0.803, 0.0933], ["H", "3a", 0.328, 0.115, 0.909], ["H", "3a", 0.337, 0.207, 0.75], ["H", "3a", 0.431, 0.009, 0.5657], ["H", "3a", 0.464, 0.46, 0.1043], ["C", "3a", 0.1835, 0.0832, 0.3023], ["C", "3a", 0.2301, 0.7463, 0.7158], ["C", "3a", 0.5692, 0.4177, 0.7275], ["O", "3a", 0.0107, 0.068, 0.5717], ["O", "3a", 0.1152, 0.411, 0.083], ["O", "3a", 0.123, 0.69, 0.6037], ["O", "3a", 0.195, 0.794, 0.1743], ["O", "3a", 0.245, 0.043, 0.4193], ["O", "3a", 0.2485, 0.2175, 0.2483], ["O", "3a", 0.27, 0.142, 0.837], ["O", "3a", 0.2715, 0.6639, 0.7937], ["O", "3a", 0.4414, 0.083, 0.076], ["O", "3a", 0.458, 0.356, 0.6227], ["O", "3a", 0.527, 0.069, 0.5157], ["O", "3a", 0.608, 0.3386, 0.8177]]}}, "values": {"formation_energy_eV_per_atom": -1.95, "energy_above_hull_meV_per_atom": 5, "cohesive_energy_eV_per_atom": 5.2, "band_gap_eV": 6.06, "gap_is_direct": false, "least_direct_gap_eV": 6.1, "density_g_per_cm3": 2.51, "volume_Å3_per_atom": 9.78, "magnetic_order": "none", "dimensions_of_bonding": 3, "is_polar": true, "nearest_neighbours_Å": {"H–O": 0.98, "C–O": 1.27, "Ca–O": 2.39}, "neighbours": {"Ca1, Ca2 and Ca3": "8 O at 2.39 to 2.50 Å", "H1, H2, H3, H4, H5 and H6": "1 O at 0.98 to 0.99 Å, facing 1 O at 1.75 to 1.90 Å (O–H···O 171 to 177°)", "C1, C2 and C3": "3 O at 1.27 to 1.30 Å", "O1, O2, O3, O5, O6, O8, O9, O10 and O12": "1 C at 1.27 to 1.30 Å and 2 Ca at 2.39 to 2.50 Å", "O4, O7 and O11": "2 H at 0.98 to 0.99 Å (105° apart) and 2 Ca at 2.45 to 2.47 Å (Ca–O–Ca 101°)"}, "shortest_distances_of_other_pairs_Å": {"Ca–C": 2.78, "Ca–Ca": 3.8}, "lowest_mixture_of_other_formulas": [{"formula": "CaCO3", "space_group": "Pnma", "share_of_atoms": 0.521, "formation_energy_eV_per_atom": -2.484, "structure_is_from": "the Materials Project"}, {"formula": "CaCO3·6H2O", "space_group": "C2/c", "share_of_atoms": 0.479, "formation_energy_eV_per_atom": -1.38, "structure_is_from": "the Materials Project"}], "energy_above_that_mixture_meV_per_atom": 5}, "measured": ["Measured at an unlisted temperature: a = 10.555 Å and c = 7.564 Å (Swainson, American Mineralogist, 2008; COD 9010479). The relaxed volume is 3.6% smaller. In the measured cell, the relaxed fractional coordinates put every atom but H within 0.21 Å of its measured place, and every H within 0.26 Å. A measured place of H is often rough, above all where it was found with X-rays, which hardly see H and put it too near the atom that it is bonded to.", "Measured: volume 10.14 Å³/atom (diffraction)."], "notes_on_the_results": {"notes": ["DFT reaches this structure both by itself and after a learned potential has taken the relaxation's first steps. No distortion of lower symmetry was looked for, except any that an order of spins or orbitals brings, so the crystal may be unstable against one.", "Through its 8 O, each Ca shares edges with 2 Ca and 2 C, and corners with 4 Ca and 2 C. Through its 3 O, each C shares edges with 2 Ca, and corners with 2 Ca.", "The relaxed crystal is itself among the listed phases, one from the Materials Project, and the Materials Project or the COD lists a sample in its space group.", "No moments survive from a start with parallel spins.", "The band gap is indirect, from A to Γ. The least direct gap lies at Γ."]}, "run_times": {"relaxation_and_ground_state": ["The learned potential PET-MAD, first guess at the structure, which DFT may not use (72 atoms): 45 s on 4 vCPUs (AMD EPYC).", "r²SCAN+rVV10 single point, 3 runs (72 atoms): from 16 s to 30 s (both of those: 12 k-points, spin-polarised) on 16 vCPUs (AMD EPYC), summing to 66 s.", "r²SCAN+rVV10 relaxation, 2 runs (72 atoms): 16 s (9 k-points, 5 steps) and 21 s (12 k-points, 6 steps) on 16 vCPUs (AMD EPYC).", "r²SCAN+rVV10 single point with band energies, 2 runs (72 atoms, 12 k-points): 17 s (bands at 8 k-points) and 37 s (bands at 20 k-points) on 16 vCPUs (AMD EPYC).", "Together these used 45 vCPU-minutes."]}}